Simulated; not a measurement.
{"material": "amorphous TiO₂", "defect": "Ti vacancy", "method": "These results are calculated by density functional theory, in the hybrid HSE06 unless a key names another functional. The film is modelled by 6 periodic cells, with no surface, which were chosen from 8 for a low energy and a wide gap. First the learned potential PET-MAD-S 1.6 quenched them from the melt at about 50 K/ps, with springs to keep hot anions from pairing. r²SCAN then aged each by keeping whichever of over 100 local disturbances lowered it, and r²SCAN+rVV10 relaxed it to zero stress. Plain r²SCAN then relaxed its atoms once more. Each site is a random Ti atom of a cell. The film only relaxes about the defect, and isn't melted or annealed with it. The search can move the defect by a bond or more, and to another place at each charge. Our plane-wave PAW DFT code relaxed each charge at fixed volume and spin, first in r²SCAN (500 eV) from distorted starts and from the neighbouring charges' structures, and then in HSE06 (450 eV) from the best of those, at Γ. Spin–orbit coupling and zero-point motion are left out. Charged cells have Kumagai and Oba's correction, and vertical levels that of Gake et al., both in our own code, with the film's dielectric constants from perturbation theory in r²SCAN, at Γ in one to three of its cells.", "known_error": "In our tests, mostly on vacancies, H and main-group guests in oxides and nitrides, a site's thermodynamic level in HSE06 moved by 0.05 eV in VASP at the same structures (root mean square), by 0.2 in a cell four times as large, and by 0.2 with 60% more starts, which moved a mean of six sites by 0.1. Most hardly moved, and a few by 1 eV or more. Those starts moved HSE06's vertical levels by 0.4 eV, and formation energies in both HSE06 and r²SCAN by 0.2, apart from two sites in Si₃N₄. Where we compared them, HSE06's gaps of such cells lay from about 1.5 eV under measured ones (SiO₂ and AlN) to about 1 over (Nb₂O₅), so whether a level near an edge is in a real film's gap isn't settled.", "check_against_measurements": "In HSE06, eleven vertical levels in amorphous oxides were 0.9 eV from measured absorption, photoemission and detrapping energies (root mean square), which misses our bar of 0.6, though an absorption also has the attraction that these leave out. The error in a change was 1.2 eV, against 2.1 for predicting none. HSE06's thermodynamic levels in two silicate glasses failed against redox potentials in melts: under 80% of pairs were in order, and changes were worse than predicting none. A melt compensates each charge and these cells don't, and the errors follow the defect's charge, by about 1 eV for each unit.", "definitions": "A level is the Fermi level at which two relaxed charges are equal in energy, whatever barrier lies between them. A vertical level keeps the atoms of its first charge, and has no attraction between electron and hole. Each method's edges are its own highest filled and lowest empty levels of the same cell with nothing added. They can be tail states, and they and the film's own traps can lie on the miscoordinated atoms that a fast quench leaves. U is the level at which a charge gains an electron less that at which it loses one. It is given only at sites where every carrier is on or beside the defect, so its mean needn't be the difference of the mean levels. A carrier counts as spread if under about half of it lies in a sphere of 15 atoms' volume. So small a cell can't hold a shallow, hydrogen-like state. A state with no unpaired electron is spin-restricted. Each method has its own state of each charge, which is the lowest that it found, except that one with a spread carrier has to be 0.7 eV lower to count, and one with a carrier trapped elsewhere 0.5 eV. Charges that weren't tried can be lower, as the film itself can trap further carriers. A bond is any contact within 0.45 Å of the covalent radii's sum that no third atom bridges at over 80°. Formation energies have the Fermi level at the method's own valence edge, and exchange atoms with ω-Ti. They leave out what the glass itself gained, where undoing the defect shows a gain. An atom's spin or share is that in its Voronoi cell.", "charges_tried": ["−2", "−3", "−4"], "site": "6 of 6", "place_angstrom": [2.75, 8.54, 6.1], "bonds_of_the_Ti_that_was_there_in_r2scan": "O at 1.77, O at 1.89, O at 1.95, O at 1.97, O at 2.03, O at 2.23 Å", "the_host_cells_atoms_by_number_of_bonds_in_r2scan": {"O": {"2": 15, "3": 45, "4": 12}, "Ti": {"5": 8, "6": 23, "7": 5}}, "structure_before_relaxing_made_from_the_r2scan_host": {"lattice_angstrom": [[10.582, -0.169, -0.152], [-0.168, 10.951, 0.12], [-0.153, 0.122, 10.548]], "positions_angstrom": {"O1": [-0.01, 3.15, 8.22], "O2": [9.37, 5.27, 8.88], "O3": [4.66, -0.02, 1.69], "O4": [3.52, 3.83, 6.7], "O5": [1.16, 2.45, 2.52], "O6": [7.96, 3.39, 7.78], "O7": [9.93, 7.89, 6.51], "O8": [0.43, 7.26, 8.75], "O9": [1.83, 9.92, 9.15], "O10": [1.32, 9.81, 6.56], "O11": [4.61, 10.17, 10.16], "O12": [5.74, 5.97, 4.16], "O13": [5.62, 3.78, 8.56], "O14": [8.03, 3.57, 0.27], "O15": [0.67, 0.61, 4.63], "O16": [9.16, 1.46, 3.09], "O17": [7.42, 1.65, 5.21], "O18": [1.47, 5.74, 0.22], "O19": [4.72, 2.76, 0.78], "O20": [10.18, -0.33, 0.87], "O21": [1.76, 2.77, 5.14], "O22": [5.36, 8.09, 8.54], "O23": [0.26, 4.29, 3.61], "O24": [9.64, 9.71, 8.53], "O25": [5.68, 10.99, 4.35], "O26": [4.63, 3.5, 3.89], "O27": [6.1, 4.71, 1.46], "O28": [6.47, 1.17, 0.17], "O29": [2.71, 4.11, 1.88], "O30": [10.23, 8.82, 3.35], "O31": [8.55, 1.42, 9.38], "O32": [7.33, 10.29, 2.22], "O33": [3.77, 10.02, 7.43], "O34": [6.11, 7.77, 0.71], "O35": [7.59, 6.44, 2.45], "O36": [2.42, 8.8, 2.45], "O37": [0.41, 1.0, 9.59], "O38": [1.6, 11.02, 2.26], "O39": [7.51, 7.66, 5.13], "O40": [1.88, 4.78, 8.23], "O41": [8.64, 7.13, 0.03], "O42": [3.81, 5.35, 9.89], "O43": [2.73, 7.62, 7.74], "O44": [9.64, 6.5, 4.27], "O45": [8.19, 5.31, 6.35], "O46": [0.36, 5.3, 6.32], "O47": [4.0, 1.53, 8.75], "O48": [7.36, 9.68, 10.12], "O49": [9.75, 5.23, 1.09], "O50": [1.84, 1.57, 7.21], "O51": [6.51, 9.68, 6.74], "O52": [2.88, 5.04, 4.55], "O53": [3.11, 10.13, 4.9], "O54": [6.7, 5.86, 9.69], "O55": [5.56, 5.92, 6.8], "O56": [6.58, 1.99, 2.82], "O57": [8.51, 10.13, 4.84], "O58": [3.34, 1.38, 3.77], "O59": [4.65, 8.32, 5.73], "O60": [1.79, 7.45, 5.09], "O61": [7.66, 7.31, 7.89], "O62": [5.93, 3.48, 5.94], "O63": [0.57, 8.12, 0.8], "O64": [5.29, 8.68, 2.81], "O65": [2.96, 7.82, 10.3], "O66": [0.15, 3.09, 0.41], "O67": [2.66, 1.29, 0.13], "O68": [7.97, 4.11, 4.16], "O69": [9.87, 2.75, 5.64], "O70": [4.68, 1.25, 6.09], "O71": [1.31, 6.26, 2.64], "O72": [4.0, 6.35, 1.9], "Ti73": [6.78, 5.05, 8.0], "Ti74": [7.83, 5.43, 0.76], "Ti75": [2.17, 0.76, 5.47], "Ti76": [6.95, 7.91, 9.56], "Ti77": [10.16, 6.58, 10.28], "Ti78": [2.37, 7.3, 1.41], "Ti79": [5.65, 1.98, 4.56], "Ti80": [6.58, 2.72, 1.18], "Ti81": [0.74, 4.36, 1.75], "Ti82": [4.63, 4.91, 5.28], "Ti83": [11.09, 9.3, 1.92], "Ti84": [7.84, 5.87, 4.22], "Ti85": [0.95, 1.36, 0.87], "Ti86": [4.27, 4.63, 0.94], "Ti87": [-0.04, 2.32, 4.13], "Ti88": [3.79, 9.01, 8.99], "Ti89": [0.86, 6.01, 4.39], "Ti90": [5.02, 10.27, 5.98], "Ti91": [7.78, 0.33, 3.63], "Ti92": [4.69, 2.73, 7.41], "Ti93": [8.13, 3.26, 5.85], "Ti94": [9.2, 3.14, 9.23], "Ti95": [3.24, 10.59, 3.04], "Ti96": [9.7, 6.07, 7.18], "Ti97": [6.29, 7.83, 6.63], "Ti98": [2.78, 3.29, 3.62], "Ti99": [9.21, 8.47, 4.88], "Ti100": [4.68, 1.02, -0.04], "Ti101": [2.35, 6.23, 9.11], "Ti102": [1.21, 3.59, 6.98], "Ti103": [0.48, 9.05, 8.02], "Ti104": [9.09, -0.21, 9.76], "Ti105": [2.06, 0.79, 8.9], "Ti106": [5.65, 6.99, 2.47], "Ti107": [5.99, 9.63, 1.24]}}, "gap_in_hse06_ev": 4.19, "gap_in_r2scan_ev": 2.93, "levels": [{"charges": "−2/−3", "above_valence_edge_in_hse06_ev": 2.57, "below_conduction_edge_in_hse06_ev": 1.62, "above_valence_edge_in_r2scan_ev": 1.68}, {"charges": "−3/−4", "above_valence_edge_in_hse06_ev": 1.32, "below_conduction_edge_in_hse06_ev": 2.86, "above_valence_edge_in_r2scan_ev": 0.57}, {"charges": "−2/−4", "above_valence_edge_in_hse06_ev": 1.94, "below_conduction_edge_in_hse06_ev": 2.24, "above_valence_edge_in_r2scan_ev": 1.12}], "vertical_levels": [{"from_charge": "−3", "to_charge": "−4", "above_valence_edge_in_hse06_ev": 3.19, "below_conduction_edge_in_hse06_ev": 1.0}], "u_by_charge_in_hse06_ev": {"−3": -1.24}, "states_in_hse06": [{"charge": "−2", "unpaired_electrons": 0, "carriers": "on or beside the defect", "lowest_of_the_charges_tried_at_fermi_levels": "below 1.94 eV", "formation_energy_in_r2scan_ev": 13.74, "correction_included_in_hse06_ev": 0.64, "new_bonds_between_anions": ["O52–O60 at 1.41 Å"], "other_minima": [{"uncorrected_energy_over_this_in_hse06_ev": 0.31, "unpaired_electrons": 0}], "unpaired_electrons_tried_in_either_method": [0, 2], "starts": {"HSE06": 2, "r²SCAN": 27}, "largest_force_ev_per_angstrom": 0.027, "relaxed_positions_of_atoms_that_moved_over_0.15_angstrom": {"O1": [-0.09, 3.14, 8.08], "O3": [4.63, -0.21, 1.67], "O4": [3.38, 4.16, 6.68], "O7": [10.23, 8.13, 6.36], "O9": [1.97, 9.81, 9.21], "O10": [1.21, 10.74, 7.12], "O11": [4.72, 10.06, 10.18], "O13": [5.3, 3.6, 8.58], "O17": [7.25, 1.74, 5.24], "O21": [1.84, 2.8, 5.01], "O22": [5.56, 8.1, 8.51], "O26": [4.42, 3.69, 4.04], "O33": [3.88, 10.08, 7.51], "O40": [1.76, 4.8, 8.47], "O43": [2.99, 7.51, 7.94], "O47": [4.06, 1.34, 8.76], "O50": [2.24, 2.06, 7.34], "O52": [2.89, 5.66, 4.68], "O53": [2.97, 10.32, 4.89], "O54": [6.79, 5.74, 9.55], "O56": [6.44, 2.08, 2.86], "O58": [3.56, 1.44, 3.36], "O59": [4.84, 8.31, 5.64], "O60": [2.22, 6.87, 5.0], "O61": [8.01, 7.46, 7.9], "O62": [5.74, 3.53, 6.06], "O64": [5.33, 8.54, 2.77], "O69": [9.74, 2.7, 5.54], "O70": [4.31, 1.4, 5.94], "Ti73": [6.5, 4.74, 8.02], "Ti75": [2.14, 0.82, 5.64], "Ti79": [5.51, 2.08, 4.57], "Ti82": [4.62, 5.1, 5.45], "Ti89": [0.69, 5.95, 4.44], "Ti90": [4.8, 10.09, 5.9], "Ti92": [4.24, 2.69, 7.33], "Ti96": [9.46, 6.28, 7.31], "Ti97": [6.33, 8.01, 6.64], "Ti98": [2.79, 3.01, 3.45], "Ti100": [4.69, 0.87, -0.05], "Ti101": [2.42, 6.38, 9.18], "Ti102": [1.32, 3.92, 7.07], "Ti103": [0.56, 9.17, 8.01], "Ti105": [2.1, 0.71, 8.73]}}, {"charge": "−3", "unpaired_electrons": 1, "carriers": "on or beside the defect", "formation_energy_in_r2scan_ev": 15.42, "correction_included_in_hse06_ev": 0.98, "atoms_with_most_spin": [{"atom": "O60", "spin": 0.8, "from_where_the_vacancy_was_made_angstrom": 2.3, "bonds": "Ti at 2.00, Ti at 2.06 Å"}, {"atom": "O7", "spin": 0.19, "from_where_the_vacancy_was_made_angstrom": 3.2, "bonds": "Ti at 1.92, Ti at 2.01, Ti at 2.06 Å"}], "other_minima": [{"uncorrected_energy_over_this_in_hse06_ev": 0.06, "unpaired_electrons": 1}, {"uncorrected_energy_over_this_in_hse06_ev": 0.66, "unpaired_electrons": 1}], "unpaired_electrons_tried_in_either_method": [1], "starts": {"HSE06": 4, "r²SCAN": 18}, "largest_force_ev_per_angstrom": 0.018, "relaxed_positions_of_atoms_that_moved_over_0.15_angstrom": {"O1": [-0.04, 3.24, 8.03], "O3": [4.56, -0.16, 1.73], "O4": [3.43, 4.12, 6.64], "O5": [1.04, 2.44, 2.42], "O7": [10.2, 7.95, 6.46], "O9": [2.04, 9.88, 9.29], "O10": [1.38, 10.65, 7.06], "O11": [4.73, 10.07, 10.23], "O13": [5.26, 3.6, 8.63], "O20": [10.23, -0.27, 0.65], "O21": [1.85, 2.85, 5.02], "O22": [5.5, 8.04, 8.52], "O24": [9.98, 9.59, 8.52], "O26": [4.46, 3.64, 4.08], "O30": [9.92, 8.83, 2.96], "O31": [8.65, 1.44, 9.19], "O32": [7.22, 10.27, 2.32], "O33": [3.99, 10.08, 7.54], "O37": [0.52, 1.06, 9.38], "O39": [7.69, 7.61, 5.2], "O40": [1.82, 4.88, 8.34], "O43": [2.65, 7.76, 7.93], "O44": [9.58, 6.45, 4.1], "O45": [8.45, 5.33, 6.3], "O46": [0.62, 5.32, 6.1], "O47": [4.09, 1.34, 8.76], "O48": [7.61, 9.64, 9.85], "O50": [2.27, 2.03, 7.28], "O52": [2.92, 5.78, 4.77], "O53": [3.03, 10.26, 4.87], "O54": [6.74, 5.74, 9.59], "O56": [6.43, 2.1, 2.9], "O57": [8.61, 10.0, 4.81], "O58": [3.42, 1.41, 3.41], "O59": [4.84, 8.25, 5.65], "O60": [0.9, 8.02, 4.88], "O61": [7.95, 7.41, 7.93], "O62": [5.83, 3.33, 6.16], "O64": [5.23, 8.51, 2.83], "O68": [7.73, 4.1, 4.29], "O70": [4.33, 1.34, 5.91], "Ti73": [6.43, 4.75, 8.06], "Ti75": [2.23, 0.82, 5.61], "Ti82": [4.44, 5.16, 5.31], "Ti83": [11.02, 9.32, 1.76], "Ti85": [1.0, 1.38, 0.72], "Ti90": [4.84, 10.04, 5.9], "Ti91": [7.79, 0.22, 3.8], "Ti92": [4.33, 2.68, 7.3], "Ti94": [9.36, 3.18, 9.12], "Ti95": [3.06, 10.49, 3.04], "Ti96": [9.37, 6.4, 7.42], "Ti98": [2.82, 3.04, 3.46], "Ti99": [9.48, 8.33, 4.72], "Ti101": [2.31, 6.4, 9.14], "Ti102": [1.39, 3.88, 6.95], "Ti103": [0.86, 9.05, 7.97], "Ti104": [9.25, -0.19, 9.51], "Ti105": [2.14, 0.72, 8.7], "Ti106": [5.67, 6.81, 2.44], "Ti107": [5.86, 9.56, 1.45]}}, {"charge": "−4", "unpaired_electrons": 0, "lowest_of_the_charges_tried_at_fermi_levels": "above 1.94 eV", "formation_energy_in_r2scan_ev": 15.99, "correction_included_in_hse06_ev": 1.36, "other_minima": [{"uncorrected_energy_over_this_in_hse06_ev": 0.07, "unpaired_electrons": 0}], "unpaired_electrons_tried_in_either_method": [0, 2], "starts": {"HSE06": 2, "r²SCAN": 12}, "largest_force_ev_per_angstrom": 0.01, "relaxed_positions_of_atoms_that_moved_over_0.15_angstrom": {"O1": [0.01, 3.29, 7.97], "O4": [3.43, 4.11, 6.59], "O7": [10.08, 8.04, 6.58], "O9": [2.04, 9.93, 9.31], "O10": [1.3, 10.55, 7.07], "O13": [5.27, 3.63, 8.57], "O15": [0.97, 0.98, 4.71], "O16": [9.13, 1.31, 3.18], "O20": [10.26, -0.23, 0.68], "O21": [1.69, 3.47, 4.82], "O23": [-0.36, 4.14, 3.24], "O24": [9.98, 9.57, 8.69], "O26": [4.44, 3.71, 4.05], "O30": [9.96, 8.93, 3.01], "O31": [8.67, 1.45, 9.17], "O33": [3.95, 10.1, 7.51], "O37": [0.51, 1.1, 9.37], "O39": [7.71, 7.63, 5.2], "O43": [2.63, 7.78, 7.96], "O45": [8.36, 5.33, 6.3], "O46": [0.5, 5.54, 6.26], "O47": [4.05, 1.39, 8.74], "O48": [7.56, 9.68, 9.9], "O50": [2.26, 2.0, 7.16], "O52": [3.03, 6.03, 4.94], "O56": [6.41, 2.11, 2.86], "O57": [8.62, 10.01, 4.84], "O58": [3.5, 1.42, 3.53], "O59": [4.91, 8.26, 5.66], "O60": [1.02, 8.09, 4.85], "O61": [7.92, 7.39, 7.94], "O62": [5.81, 3.33, 6.09], "O65": [3.01, 7.82, 10.44], "O66": [0.19, 3.11, 0.26], "O68": [7.68, 4.14, 4.27], "O69": [9.73, 2.79, 5.5], "O70": [4.37, 1.3, 5.93], "O71": [1.33, 6.11, 2.74], "Ti73": [6.48, 4.78, 8.06], "Ti75": [2.32, 0.62, 5.7], "Ti82": [4.51, 5.21, 5.34], "Ti85": [1.01, 1.41, 0.73], "Ti87": [-0.13, 2.44, 4.03], "Ti89": [1.11, 6.42, 4.6], "Ti90": [4.9, 10.03, 5.9], "Ti91": [7.8, 0.19, 3.81], "Ti92": [4.31, 2.69, 7.27], "Ti94": [9.39, 3.18, 9.05], "Ti96": [9.43, 6.34, 7.34], "Ti97": [6.44, 7.93, 6.61], "Ti98": [2.81, 3.08, 3.45], "Ti99": [9.56, 8.34, 4.78], "Ti101": [2.32, 6.39, 9.17], "Ti102": [1.36, 4.01, 6.83], "Ti103": [0.8, 9.0, 8.03], "Ti104": [9.21, -0.18, 9.58], "Ti105": [2.11, 0.76, 8.69], "Ti107": [5.88, 9.56, 1.41]}}]}